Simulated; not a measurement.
{"formula": "BaMg2Sn2O7", "space_group": "I4/mmm", "property": "Mössbauer parameters", "of": {"nucleus": "119Sn"}, "method": {"name": "r²SCAN", "program": "dft", "known_error": "In our tests its isomer shifts missed 27 measured ones by 0.12 mm/s on average, and its splittings were typically a quarter off, and too large for tin(II)."}, "notes": ["The parameters are for atoms at rest. Velocities are for the γ ray of 23.87 keV. The splitting has the sign of eQVzz, for the excited level's tabulated quadrupole moment Q of −132 mb (Stone, IAEA, INDC(NDS)-0833, 2021).", "The isomer shift is against CaSnO₃ or SnO₂, from the density at the nucleus by a straight line that is fitted to the measured shifts of 27 sites. How well it ranks similar crystals hasn't been tested.", "Spin–orbit coupling is left out, which can move the gradients at and beside Sn. In our tests it moved some heavy elements' by next to nothing, and Bi's in Bi₂Se₃ by over half.", "The remaining notes are on the crystal's structure and ground state.", "The gap of an oxide of Zn, Cd, In or tetravalent Sn in r²SCAN is often half the real one."], "values": {"sites": {"Sn": {"isomer_shift_mm_per_s": 0.06, "quadrupole_splitting_mm_per_s": 0.35, "Vzz_1e21_V_per_m2": -4.17, "asymmetry": 0, "Vzz_axis": "along c (towards a neighbouring O)"}}}, "structure": {"cell": {"a": 4.144, "c": 17.229}, "sites": [["Ba", "2a", 0, 0, 0], ["Mg", "4d", 0, 0.5, 0.25], ["Sn", "4e", 0, 0, 0.3826], ["O", "2b", 0, 0, 0.5], ["O", "4e", 0, 0, 0.2639], ["O", "8g", 0, 0.5, 0.1228]], "relaxed_in": "r²SCAN", "starting_structure": "a calculated one from the Alexandria database"}, "ground_state": {"method": "r²SCAN", "program": "dft", "energy_above_hull_meV_per_atom": 44, "magnetic_order": "none"}, "notes_on_the_results": {"notes": ["By Löwdin's projections, Sn's valence shell holds 0.78 s and 1.56 p electrons, of which the p orbital along the axis of Vzz holds 0.52 electrons, and the two across it 0.52 each on average. These counts move charge from anions to cations, so they compare only between sites with like neighbours, and to about 0.03 electron. In our tests an imbalance of under 0.2 electron followed the gradient poorly. In a few test crystals an s electron was worth about +3.6 mm/s of shift, and a p electron −0.4."]}, "run_times": {"this_property": ["r²SCAN single point with electric field gradients (12 atoms, 243 k-points): 7 s on 4 vCPUs (AMD EPYC).", "r²SCAN single point (12 atoms, 243 k-points): 11 s on 4 vCPUs (AMD EPYC).", "Together these used 72 vCPU-seconds."]}}